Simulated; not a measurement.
{"formula": "RbTlMgF4", "space_group": "I4mm", "property": "relaxed structure and formation energy", "method": {"name": "r²SCAN", "program": "our DFT code", "known_error": "On oxides and halides in our tests, it missed measured formation enthalpies by 0.07 eV per atom and volumes by 1% on average. Its competing phases and elements may have used any of our builds. Put on one zero, their energies agreed within 0.13 meV per atom in nine of ten, but about one magnetic run in fifty ended in another state."}, "notes": ["A learned potential took the relaxation's first steps, and DFT finished it. No distortion of lower symmetry was looked for, except any that an order of spins or orbitals brings, so the crystal may be unstable against one.", "The values with spin–orbit coupling rest on a further run, with no atom moved. All the others leave it out. In our tests on six compounds, our DFT code and VASP differed by 0.01 eV per atom on average in the coupling's effect on the formation energy.", "The hull is built from a list of measured and predicted phases of these elements, in the same method. Most of those were relaxed by a learned potential and then loosely by DFT, which in a few left the potential's cell as it was.", "Without spin–orbit coupling, which lowers free atoms of Tl, Pb, Bi and Po, the cohesive energy is too high.", "A label such as F1 counts that element's sites, in the structure's order.", "The formation energy is relative to bcc Rb, hcp Tl, hcp Mg and F₂ molecules.", "Our list of phases has no other structure of this formula, so none was compared.", "Without spin–orbit coupling, the gap in r²SCAN of a halide of Tl or Pb is typically about 10% too narrow.", "With spin–orbit coupling a gap in r²SCAN is usually too narrow, so it needn't be nearer the real one than the gap without."], "structure": {"cell": {"a": 4.03, "c": 14.048}, "sites": [["Rb", "2a", 0, 0, 0], ["Tl", "2a", 0, 0, 0.2988], ["Mg", "2a", 0, 0, 0.653], ["F", "2a", 0, 0, 0.5129], ["F", "2a", 0, 0, 0.7947], ["F", "4b", 0, 0.5, 0.1548]], "relaxed_in": "r²SCAN", "before_relaxation": {"source": "a calculated one from the Alexandria database", "space_group": "I4mm", "cell": {"a": 4.105, "c": 14.262}, "sites": [["Rb", "2a", 0, 0, 0], ["Tl", "2a", 0, 0, 0.2975], ["Mg", "2a", 0, 0, 0.6525], ["F", "2a", 0, 0, 0.5121], ["F", "2a", 0, 0, 0.7946], ["F", "4b", 0, 0.5, 0.1539]]}}, "values": {"formation_energy_eV_per_atom": -3.055, "energy_above_hull_meV_per_atom": 13, "cohesive_energy_eV_per_atom": 4.21, "band_gap_eV": 4.66, "gap_is_direct": true, "least_direct_gap_eV": 4.66, "density_g_per_cm3": 5.68, "volume_Å3_per_atom": 16.3, "magnetic_order": "none", "formation_energy_with_spin_orbit_eV_per_atom": -3.027, "band_gap_with_spin_orbit_eV": 4.36, "least_direct_gap_with_spin_orbit_eV": 4.36, "dimensions_of_bonding": 3, "is_polar": true, "nearest_neighbours_Å": {"Mg–F": 1.97, "Tl–F": 2.85, "Rb–F": 2.86}, "neighbours": {"Rb": "9 F (4 at 2.86, 1 at 2.88 and 4 at 2.96 Å)", "Tl": "9 F (4 at 2.85, 4 at 2.86 and 1 at 3.01 Å)", "Mg": "6 F (1 at 1.97, 1 at 1.99 and 4 at 2.02 Å) [MgF₆ octahedron]", "F1": "1 Mg at 1.97 Å, 4 Rb at 2.86 Å and 1 Tl at 3.01 Å", "F2": "1 Mg at 1.99 Å, 4 Tl at 2.85 Å and 1 Rb at 2.88 Å", "F3": "2 Mg at 2.02 Å (179° apart), 2 Tl at 2.86 Å and 2 Rb at 2.96 Å"}, "shortest_distances_of_other_pairs_Å": {"Tl–Mg": 3.51, "Rb–Mg": 3.57}, "lowest_mixture_of_other_formulas": [{"formula": "RbMgF3", "space_group": "Pm-3m", "share_of_atoms": 0.714, "formation_energy_eV_per_atom": -3.541, "structure_is_from": "the Materials Project"}, {"formula": "TlF", "space_group": "Pbcm", "share_of_atoms": 0.286, "formation_energy_eV_per_atom": -1.882, "structure_is_from": "the Materials Project"}], "energy_above_that_mixture_meV_per_atom": 13}, "notes_on_the_results": {"notes": ["Through its 9 F, Tl shares faces with 4 Tl and 4 Mg, and corners with 4 Tl and 1 Mg. Through its 6 F, Mg shares faces with 4 Tl, and corners with 1 Tl and 4 Mg (Mg–F–Mg 179°). That count leaves out Rb.", "No moments survive from a start with parallel spins.", "The band gap is direct, at the zone-boundary point k = (0.5, 0, 0.5). Here k is in the reciprocal axes of the conventional cell."]}, "run_times": {"relaxation_and_ground_state": ["The learned potential PET-MAD, first guess at the structure, which DFT may not use (7 atoms): 14 s on 4 vCPUs (AMD EPYC).", "Our DFT code, r²SCAN single point, 3 runs (7 atoms): from 6 s (72 k-points, spin-polarised) to 17 s (400 k-points) on 4 vCPUs (Intel Xeon), summing to 32 s.", "Our DFT code, r²SCAN relaxation (7 atoms, 72 k-points, 6 steps): 8 s on 4 vCPUs (Intel Xeon).", "Our DFT code, r²SCAN single point with band energies, 2 runs (7 atoms, 72 k-points): 10 s (bands at 54 k-points) and 11 s (bands at 13 k-points) on 4 vCPUs (Intel Xeon).", "Our DFT code, r²SCAN+SOC single point with band energies (7 atoms, 75 k-points, bands at 7 k-points): 14 s on 4 vCPUs (Intel Xeon).", "Our DFT code, r²SCAN+SOC single point with band energies (7 atoms, 75 k-points, with a search for the band edges over many further k-points): 8 s on 16 vCPUs (Intel Xeon).", "Together these used 8.1 vCPU-minutes."]}}